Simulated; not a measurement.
{"material": "amorphous SiO₂/largely crystalline HfO₂ with an oxide layer of 75% Rb and 25% Y", "family": "dipole layers between amorphous silica and largely crystalline hafnia", "design": {"dopant": "Rb", "codopant": "Y", "share": 25}, "added_cations_1e14_per_cm2": {"Rb": 5.44, "Y": 1.81}, "method": "Learned potentials made this structure. NEP89 quenched the two films, and PET-MAD relaxed them, and then, with every mass set to 25 u, melted the middle of the stack at 5000 K, held it at 3200 K for 4.5 ps, cooled it to 1400 K in 9 ps and then to 100 K, and relaxed it. r²SCAN at 500 eV (PAW, Γ point, dipole correction) then relaxed it for up to 12 steps, towards 0.12 eV/Å. Atoms tagged 0 stayed where the potentials put them, and those tagged 2 moved as one body. The undoped stacks' and crystalline oxides' values were calculated beforehand in the DFT code, with the same PAW files. A threshold shift is the vacuum step of a blank, which is the same stack with a layer of HfO₂, less this stack's.", "check_against_measurements": "This method missed its check: for six elements, differences between mean shifts were 0.32 V off, where 0.25 was allowed and predicting no change gives 0.44. That supports a large change's direction, and not its size. The other quantities are unchecked. No measured shift was compared for Rb. Measured with Y alone, in other stacks: −0.14 V for 0.1 nm of its oxide, and −0.22 V for 0.7 nm (Zheng et al., IEEE Transactions on Electron Devices, 2022).", "limits": "There is no silicon channel, gate metal or fixed charge, and the layer was put at the interface by hand. The potentials have no explicit long-range electrostatics. PET-MAD's energies favour large dipoles more than r²SCAN's do, so it probably exaggerates differences between layers. The slab's free faces can set its gap. The melt's height is fixed by an assumed volume for each oxide, which the added thickness mostly repeats.", "note": "This is one small glass. Its step scatters from glass to glass by 0.6 to 1.2 V, depending on the layer, so only the mean of many is a prediction. A state's shares are as the DFT code divides it among the atoms, and another division would give other shares.", "zero_of_the_shifts": "The blank only adds HfO₂ to HfO₂, which should shift nothing, yet its vacuum step lies 0.26 ± 0.05 V from that of the stack with no layer, for an unknown cause. So the zero of these shifts is unsure by about that much, and those from the blank were mostly more negative than the measured ones.", "threshold_shift_of_all_cells_V": {"mean": -1.668, "standard_error": 0.107, "cells": 122, "mean_from_the_stack_with_no_layer": -1.406}, "r2SCAN": {"vacuum_step_hafnia_less_silica_eV": 0.413, "slab_gap_eV": 3.304, "highest_filled_state_shares": {"O": 0.93, "Si": 0.0, "Hf": 0.05, "Y": 0.0, "Rb": 0.02}, "lowest_empty_state_shares": {"O": 0.67, "Si": 0.29, "Hf": 0.0, "Y": 0.0, "Rb": 0.04}, "threshold_shift_V": -1.389, "largest_force_left_eV_per_angstrom": 0.42, "dopants": {"Rb": {"effective_coordination_number": 5.71, "oxygen_bond_angstrom": 2.921, "share_of_its_oxygens_on_Si": 0.63, "share_of_its_oxygens_on_Hf": 0.37}, "Y": {"effective_coordination_number": 4.77, "oxygen_bond_angstrom": 2.196, "share_of_its_oxygens_on_Si": 0.33, "share_of_its_oxygens_on_Hf": 0.67}}, "Si_O_Si_bridges": 47, "oxygens_on_one_Si": 3, "O_O_bonds": 0}, "structure_from_the_learned_potentials": {"cell_angstrom": [10.5, 10.5, 29.0], "elements": "O O O O O O Si O Si Si Si O O O O O Si Si Si O O O O O O Si Si Si O O O Si O O O O Si O O O O Si O O O O Si Si O O Si Si O O Si O O O O O Si Si Si Si O O O Si O O O Si O O Hf O O Hf O Hf O O O Hf O Hf O O O O Hf O Hf Hf Hf Hf O O O O O O Hf O O O Hf O Hf O O O O Hf O O Hf Hf O O O Hf O O Hf O Hf O O O Hf Hf O O O Hf Hf O O O O Hf O O O O Y Rb O O Rb Rb Rb Rb Y O Rb O", "tags": "10111001101101000101001001100010000101111001000010001111001111100101010121112212222122111221211121121122211112112222121221122112211122122111222111111111111111", "positions_angstrom": [[8.139, 2.272, 10.116], [5.072, 6.774, 6.322], [5.833, 5.855, 9.583], [7.71, 4.55, 11.501], [0.103, 8.413, 11.771], [7.881, 7.636, 5.984], [1.552, 8.604, 6.327], [5.994, 8.282, 10.787], [4.325, 5.302, 9.61], [4.148, 9.952, 6.159], [8.103, 0.906, 11.277], [3.613, 6.212, 10.774], [2.979, 3.093, 6.229], [3.514, 1.863, 12.153], [3.766, 5.393, 8.051], [9.77, 1.144, 8.416], [4.413, 2.364, 6.46], [6.062, 9.13, 12.207], [8.202, 1.289, 8.82], [4.2, 3.772, 10.231], [1.189, 4.68, 7.81], [5.832, 3.13, 6.152], [1.872, 10.393, 12.026], [2.469, 7.542, 7.191], [9.342, 5.638, 5.263], [0.566, 6.906, 11.417], [3.444, 0.296, 11.694], [9.357, 4.074, 5.71], [6.7, 7.83, 8.176], [0.802, 9.751, 7.19], [0.958, 6.593, 9.856], [0.252, 5.694, 8.672], [4.373, 0.968, 5.612], [9.897, 6.681, 7.671], [2.63, 5.498, 5.728], [8.111, 6.843, 10.174], [3.447, 0.871, 8.613], [8.071, 2.104, 12.538], [0.731, 9.864, 9.754], [5.663, 3.31, 12.434], [9.85, 5.918, 11.866], [7.42, 2.819, 6.432], [1.883, 1.278, 8.43], [3.151, 4.325, 12.531], [0.444, 3.66, 5.622], [4.423, 2.023, 8.049], [1.805, 4.212, 6.354], [0.62, 0.262, 8.43], [7.07, 10.401, 12.11], [3.784, 10.035, 7.752], [9.432, 7.019, 6.131], [6.34, 7.835, 6.598], [4.511, 9.802, 12.37], [9.672, 4.81, 9.556], [6.623, 7.282, 9.692], [1.709, 6.536, 12.479], [8.34, 2.939, 5.024], [7.462, 1.465, 7.365], [4.024, 6.558, 13.565], [3.715, 0.419, 10.118], [4.201, 3.295, 11.819], [8.735, 5.474, 10.741], [3.225, 5.966, 12.351], [3.541, 6.37, 6.776], [8.438, 3.956, 7.108], [7.855, 0.001, 9.76], [2.795, 9.296, 5.454], [7.268, 3.508, 12.691], [5.598, 9.187, 6.034], [9.745, 0.46, 11.647], [0.24, 7.899, 5.587], [0.445, 9.928, 11.331], [7.83, 3.157, 21.958], [6.245, 3.369, 18.296], [2.476, 6.817, 19.793], [8.718, 3.068, 18.228], [7.829, 10.158, 21.958], [3.991, 1.404, 22.455], [3.782, 3.041, 18.186], [1.325, 6.653, 23.55], [7.873, 1.406, 23.915], [10.357, 6.655, 22.156], [10.356, 3.154, 22.158], [7.528, 3.183, 19.901], [2.62, 4.903, 23.926], [1.326, 3.153, 23.551], [10.478, 1.354, 16.527], [3.898, 10.285, 18.227], [8.997, 1.461, 20.324], [7.873, 4.905, 23.913], [6.58, 3.152, 23.545], [3.825, 8.4, 20.274], [9.243, 4.904, 22.443], [2.547, 2.983, 19.708], [5.036, 5.026, 18.443], [7.732, 10.145, 19.795], [0.179, 1.403, 23.971], [1.414, 8.667, 19.461], [0.807, 3.482, 18.787], [5.433, 1.402, 23.976], [9.28, 10.126, 18.414], [6.2, 1.724, 16.343], [1.326, 10.152, 23.551], [0.179, 4.904, 23.972], [2.579, 6.657, 21.969], [6.337, 4.979, 20.115], [9.891, 4.896, 18.298], [8.94, 4.875, 20.229], [5.369, 1.423, 18.081], [10.356, 10.153, 22.16], [1.427, 1.111, 19.331], [3.757, 1.429, 20.388], [5.104, 10.153, 22.163], [6.58, 6.652, 23.544], [2.62, 1.406, 23.927], [5.432, 8.402, 23.976], [5.158, 8.489, 18.321], [9.243, 1.404, 22.443], [0.865, 6.272, 18.738], [2.578, 3.158, 21.968], [7.83, 6.657, 21.958], [7.532, 6.731, 19.87], [6.201, 6.711, 18.302], [2.621, 8.406, 23.925], [3.992, 8.403, 22.453], [9.018, 8.361, 20.336], [10.219, 8.229, 18.391], [5.433, 4.903, 23.976], [7.872, 8.405, 23.912], [9.482, 4.739, 16.385], [2.723, 10.192, 19.856], [10.181, 1.563, 18.379], [0.178, 8.402, 23.973], [5.104, 3.153, 22.163], [4.967, 8.326, 16.336], [6.58, 10.152, 23.545], [9.244, 8.403, 22.442], [8.819, 6.725, 18.277], [6.502, 1.383, 19.819], [6.486, 10.063, 18.084], [5.104, 6.652, 22.161], [3.991, 4.903, 22.454], [2.578, 10.159, 21.969], [3.426, 4.898, 20.16], [6.483, 8.222, 13.463], [3.661, 6.698, 18.236], [7.266, 3.644, 16.303], [9.274, 6.876, 14.625], [0.23, 8.258, 16.558], [6.499, 8.493, 20.035], [10.376, 2.901, 14.451], [2.197, 10.152, 15.939], [2.074, 6.177, 16.057], [0.725, 2.826, 10.686], [5.547, 6.875, 15.007], [5.555, 5.075, 16.375], [7.925, 10.205, 15.722], [7.549, 4.146, 14.127]]}, "structure_after_r2SCAN": {"cell_angstrom": [10.5, 10.5, 29.0], "elements": "O O O O O O Si O Si Si Si O O O O O Si Si Si O O O O O O Si Si Si O O O Si O O O O Si O O O O Si O O O O Si Si O O Si Si O O Si O O O O O Si Si Si Si O O O Si O O O Si O O Hf O O Hf O Hf O O O Hf O Hf O O O O Hf O Hf Hf Hf Hf O O O O O O Hf O O O Hf O Hf O O O O Hf O O Hf Hf O O O Hf O O Hf O Hf O O O Hf Hf O O O Hf Hf O O O O Hf O O O O Y Rb O O Rb Rb Rb Rb Y O Rb O", "tags": "10111001101101000101001001100010000101111001000010001111001111100101010121112212222122111221211121121122211112112222121221122112211122122111222111111111111111", "positions_angstrom": [[8.136, 2.287, 10.077], [5.072, 6.774, 6.322], [5.797, 5.941, 9.61], [7.65, 4.544, 11.346], [0.323, 8.363, 11.823], [7.881, 7.636, 5.984], [1.552, 8.604, 6.327], [5.953, 8.406, 10.776], [4.297, 5.369, 9.617], [4.148, 9.952, 6.159], [8.132, 0.926, 11.253], [3.564, 6.313, 10.726], [2.979, 3.093, 6.229], [3.358, 2.049, 12.112], [3.766, 5.393, 8.051], [9.77, 1.144, 8.416], [4.413, 2.364, 6.46], [5.967, 9.325, 12.158], [8.202, 1.289, 8.82], [4.159, 3.851, 10.223], [1.189, 4.68, 7.81], [5.832, 3.13, 6.152], [1.824, 10.521, 11.996], [2.469, 7.542, 7.191], [9.342, 5.638, 5.263], [0.594, 6.816, 11.426], [3.38, 0.465, 11.694], [9.357, 4.074, 5.71], [6.7, 7.83, 8.176], [0.802, 9.751, 7.19], [0.959, 6.581, 9.844], [0.252, 5.694, 8.672], [4.373, 0.968, 5.612], [9.897, 6.681, 7.671], [2.63, 5.498, 5.728], [8.074, 6.926, 10.189], [3.447, 0.871, 8.613], [8.278, 2.15, 12.454], [0.734, 9.83, 9.732], [5.79, 2.951, 12.143], [9.777, 5.965, 11.839], [7.42, 2.819, 6.432], [1.883, 1.278, 8.43], [3.684, 4.562, 12.69], [0.444, 3.66, 5.622], [4.423, 2.023, 8.049], [1.805, 4.212, 6.354], [0.62, 0.262, 8.43], [6.946, 10.61, 12.04], [3.784, 10.035, 7.752], [9.432, 7.019, 6.131], [6.34, 7.835, 6.598], [4.446, 9.987, 12.37], [9.637, 4.847, 9.528], [6.585, 7.364, 9.718], [1.682, 6.201, 12.418], [8.34, 2.939, 5.024], [7.462, 1.465, 7.365], [3.88, 7.146, 13.386], [3.719, 0.495, 10.127], [4.291, 3.356, 11.796], [8.688, 5.527, 10.693], [3.32, 6.124, 12.351], [3.541, 6.37, 6.776], [8.438, 3.956, 7.108], [7.868, 0.003, 9.751], [2.795, 9.296, 5.454], [7.302, 3.451, 12.522], [5.598, 9.187, 6.034], [9.694, 0.302, 11.634], [0.24, 7.899, 5.587], [0.472, 9.892, 11.314], [7.218, 4.188, 21.475], [5.623, 4.301, 17.925], [1.866, 7.832, 19.333], [8.125, 4.068, 17.734], [7.217, 11.189, 21.476], [3.379, 2.434, 21.973], [3.156, 4.102, 17.735], [0.713, 7.683, 23.068], [7.261, 2.436, 23.433], [9.745, 7.685, 21.674], [9.744, 4.185, 21.676], [6.963, 4.156, 19.439], [2.008, 5.934, 23.444], [0.714, 4.183, 23.068], [10.013, 2.334, 16.119], [3.244, 11.32, 17.769], [8.398, 2.502, 19.843], [7.261, 5.936, 23.431], [5.968, 4.183, 23.062], [3.212, 9.431, 19.775], [8.631, 5.934, 21.96], [1.927, 4.017, 19.263], [4.419, 5.97, 18.016], [7.12, 11.135, 19.325], [-0.433, 2.434, 23.488], [0.799, 9.687, 19.021], [0.206, 4.516, 18.311], [4.821, 2.433, 23.494], [8.673, 11.16, 17.95], [5.529, 2.641, 15.969], [0.714, 11.183, 23.068], [-0.433, 5.935, 23.49], [1.967, 7.687, 21.487], [5.734, 6.058, 19.593], [9.303, 5.94, 17.837], [8.335, 5.893, 19.736], [4.721, 2.393, 17.714], [9.744, 11.184, 21.677], [0.796, 2.166, 18.965], [3.175, 2.458, 19.884], [4.492, 11.184, 21.681], [5.968, 7.683, 23.062], [2.008, 2.437, 23.445], [4.82, 9.433, 23.493], [4.49, 9.508, 17.909], [8.631, 2.434, 21.961], [0.274, 7.313, 18.249], [1.966, 4.188, 21.485], [7.218, 7.688, 21.475], [6.926, 7.758, 19.356], [5.611, 7.772, 17.642], [2.009, 9.436, 23.442], [3.38, 9.434, 21.971], [8.409, 9.387, 19.846], [9.634, 9.278, 17.917], [4.821, 5.934, 23.493], [7.26, 9.435, 23.43], [8.866, 5.821, 15.945], [2.076, 11.225, 19.402], [9.604, 2.588, 17.938], [-0.434, 9.433, 23.49], [4.492, 4.184, 21.681], [4.095, 9.37, 15.932], [5.968, 11.183, 23.063], [8.632, 9.434, 21.96], [8.232, 7.78, 17.792], [5.915, 2.348, 19.404], [5.847, 11.034, 17.648], [4.492, 7.683, 21.679], [3.379, 5.933, 21.972], [1.966, 11.19, 21.486], [2.824, 5.912, 19.719], [6.424, 8.526, 13.456], [3.076, 7.657, 17.808], [6.691, 4.467, 15.931], [8.886, 7.884, 14.194], [-0.311, 9.346, 16.097], [5.87, 9.463, 19.578], [10.282, 4.208, 14.374], [1.705, 11.208, 15.422], [1.61, 7.414, 15.572], [0.545, 2.842, 10.908], [5.115, 7.796, 15.083], [4.967, 5.861, 15.992], [7.571, 11.309, 15.241], [7.423, 4.163, 13.921]]}, "run_times": ["melt and quench of 2 cells with the learned potential PET-MAD, 64 runs (158 atoms): 3,027 to 5,849 s each on 4 vCPUs (AMD EPYC).", "r²SCAN relaxation, 123 runs (158 atoms): 144 to 1,060 s each on 16 vCPUs (AMD EPYC, Intel Xeon).", "HSE06 single point, 4 runs (158 atoms): 428 to 952 s each on 16 vCPUs (AMD EPYC, Intel Xeon)."]}